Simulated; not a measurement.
{"formula": "MgGa2Se2S2", "space_group": "R-3m", "property": "point defect", "of": {"defect": "Mg vacancy"}, "method": {"name": "r²SCAN+rVV10 supercell at one k-point, searched from several starting structures in PBEsol, corrected for its size, and set against HSE06's band edges", "program": "VASP 6.6.1, with our DFT code for the band edges and the permittivity, and pydefect 0.10.1 for the correction", "known_error": "This sort of defect wasn't checked systematically, but donors' levels deeper than 0.1 eV were 0.4 eV from measured ones on average, and anion vacancies' 0.6 eV, and localised holes were up to 0.8 eV too deep; formation energies were 0.5 eV off for Schottky and Frenkel pairs, nearly all in halides, and a like calculation of neutral oxygen vacancies was 0.8 eV off."}, "notes": ["Charges from +4 to −2 were calculated, in a supercell of 49 atoms whose images lie 10.1 Å apart. There, at one mean-value k-point, away from Γ, VASP relaxed 32 defect structures with PBEsol, and then, with r²SCAN+rVV10, the best at each charge that the defect held. A relaxation stops, often at its first step in the second functional, once it is predicted to gain under 4 meV more in the first or 8 meV in the second, and that gain is counted. One that runs out of steps may have up to 50 meV left. The size correction (after Kumagai and Oba) uses a static permittivity of 6.6 to 10.4 by axis.", "The remaining notes are on the crystal's structure and ground state.", "The gap in r²SCAN+rVV10 is typically 20 to 30% too narrow, by our tests."], "caution": "Some of these results are doubtful; see the notes after them.", "values": {"host_band_gap_eV": 2.38, "stable_charges": [2, 0, -1, -2], "transition_levels": [{"charges": "+2/0", "above_valence_band_eV": null, "below_conduction_band_eV": null}, {"charges": "0/-1", "above_valence_band_eV": null, "below_conduction_band_eV": null}, {"charges": "-1/-2", "above_valence_band_eV": 1.25, "below_conduction_band_eV": 1.13}], "formation_energy_with_fermi_level_at_valence_band_top_eV": {"+2": null, "+1": null, "0": null, "-1": 3.65, "-2": 4.89}, "formation_energy_with_fermi_level_in_mid_gap_eV": null, "growth_for_these_energies": {"favours_the_defect": "most", "chemical_potentials_from_elements_at_0_K_eV": {"Mg": -3.4}, "in_equilibrium_with": ["elemental Se", "solid Ga₂Se₃ from the Materials Project", "solid Ga₂S₃ from the Materials Project"]}, "opposite_growth": {"chemical_potentials_from_elements_at_0_K_eV": {"Mg": -2.22}, "in_equilibrium_with": ["solid GaSe from the Materials Project", "solid MgS from the Materials Project"], "adds_to_formation_energy_eV": 1.18}, "unpaired_electrons": {"+2": null, "0": null, "-1": 1, "-2": 0}, "capture_of_a_carrier": {"charge_before": -1, "captures": "electron", "zero_phonon_line_eV": 1.13, "relaxation_energy_eV": 0.36, "mean_phonon_energy_meV": 34, "huang_rhys_factor": 10.8, "classical_barrier_to_nonradiative_capture_eV": 0.41, "emission_peak_if_radiative_eV": 0.77, "emission_width_at_300_K_eV": 0.34}}, "structure": {"cell": {"a": 3.806, "c": 37.604}, "sites": [["Mg", "3a", 0, 0, 0], ["Ga", "6c", 0, 0, 0.2401], ["Se", "6c", 0, 0, 0.1227], ["S", "6c", 0, 0, 0.2982]], "relaxed_in": "r²SCAN+rVV10", "starting_structure": "a calculated one, made by putting other elements into a structure from the Materials Project or the Crystallography Open Database and relaxing it with the learned potential PET-OMat"}, "ground_state": {"method": "r²SCAN+rVV10", "program": "our DFT code", "energy_above_hull_meV_per_atom": 0, "magnetic_order": "none"}, "notes_on_the_results": {"notes": ["Aligned by the mean electrostatic potential, HSE06's valence-band top lies 0.36 eV below r²SCAN+rVV10's, and its conduction-band bottom 0.21 eV above r²SCAN+rVV10's, whose gap is 1.81 eV with the supercell's settings. Unless it is said below, a deep level stays put while those edges move, so its depth changes by that edge's shift.", "The level (0/−1) isn't settled, since if the localised hole comes out too deep, it comes out too near the valence band. At the level (−1/−2) the hole is localised on a single S (one with 1 Ga and 2 Mg neighbours), though it is at the point of spreading. Its energy is taken from the orbital that it empties, in the distorted cell with that orbital filled, since r²SCAN would spread it out, and moves with the valence-band top from r²SCAN to HSE06.", "At a charge of −2, its 6 nearest S (at first 2.56 Å away) move about 0.05 Å inwards. At a charge of 0, its 6 nearest S (at first 2.56 Å away) move by up to 0.4 Å inwards, and two S have formed a bond of 2.11 Å. At a charge of +2, one S atom nearby moves 1.9 Å, and then has 2 S at 2.06 Å. At a charge of −1 the defect has the localised hole. 55% of its orbital is on one S, with 14% in all on two more S nearby. The first S's bond to Ga, of 2.14 Å, lengthens by 0.07 Å, and its 2 bonds to Mg, of 2.52 Å, lengthen by 0.11 Å.", "At a charge of −1 the defect can capture an electron from the conduction-band bottom, which frees 1.13 eV. The atoms then move, by 2.0 amu^½ Å in mass-weighted distance, and give 0.36 eV to phonons, so the emission peaks at 0.77 eV. Of that relaxation, 0.13 eV is the correction for the cell's size, mostly for the ions' polarisation beyond it. The motion and its forces are only those within the cell. By the forces that set off that motion, the phonons' mean energy is 34 meV, and so the Huang–Rhys factor is 11. That makes the band 0.26 eV wide at half its height in the cold, and 0.34 eV at 300 K. The two states' parabolas cross 0.41 eV up, which is the classical barrier to capture without light. Any error in HSE06's gap passes into these energies. Stiff modes rule the phonons' mean energy, so the Huang–Rhys factor is a lower bound. In our tests in GaN, this method's emission peaks were 0.15 to 0.9 eV too low.", "At a charge of +2 at least one starting structure didn't settle, or rearranged the whole cell, and is left out. At a charge of 0 or above, the vacancy's holes can bond the anions around it in many ways. So further starting structures brought those anions together, or moved one towards the empty site. The most promising new structures, if any, were also relaxed in r²SCAN+rVV10, and count where it finds them clearly lower. A still lower one isn't ruled out.", "Where this defect's charge is +2, an atom has left its site, or a carrier lies some way off, so the defect has no clear centre. The size correction's point charge is then put at whichever of several places, among the defect's parts, makes the correction largest. One point charge describes so extended a defect only roughly, so that energy and its levels are less sure.", "The charge −1 is stable by only 0.11 eV, which is within this method's error, so it may not be stable at all. Only the nearest neighbours are listed, so longer bonds may be left out.", "Separate calculations, on this crystal or similar ones, suggest that, at a charge of +2, +1 or 0, the vacancy may have a lower structure than this search found, in which an atom of another element has left its own site for the empty one. So the values that this is estimated to change most aren't given, and others may be off by some tenths of an eV. The other values and notes are for the structures that were found, which may persist behind a barrier that wasn't calculated.", "At one or more charges, the potentials at the distant atoms, on which the correction for the supercell's size is aligned, disagree among themselves. So that correction is unusually uncertain there, and the values that it's likeliest to spoil aren't given."]}, "run_times": {"this_property": ["Our DFT code, r²SCAN single point, 2 runs (7 atoms): 6 s (100 k-points) and 8 s (256 k-points) on 4 vCPUs (AMD EPYC).", "Our DFT code, r²SCAN single point with band energies, 2 runs (7 atoms, 100 k-points): 6 s (bands at 3 k-points) and 10 s (bands at 59 k-points) on 4 vCPUs (AMD EPYC).", "Our DFT code, HSE06 single point with band energies (7 atoms, 100 k-points, bands at 2 k-points): 6.7 min on 16 vCPUs (AMD EPYC).", "Our DFT code, r²SCAN single point with band energies (7 atoms, 128 k-points, bands at 4 k-points): 10 s on 4 vCPUs (Intel Xeon).", "Our DFT code, r²SCAN DFPT Γ-point phonons, permittivity and Born charges with their ground state (7 atoms, 98 k-points, further k-points of its own for the field's response): 14 s on 16 vCPUs (AMD EPYC).", "pydefect, finite-size charge corrections, 38 runs: 2 to 3 s each on 4 vCPUs (AMD EPYC), summing to 82 s.", "Its runs, timed or not, include those on the perfect crystal, and any on an element, but not those behind its hull of competing phases."]}}